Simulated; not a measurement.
{"material": "amorphous Ta₀.₉Sc₀.₁O₂.₀₆N₀.₂₃ on GaN", "family": "amorphous insulators on GaN and silicon carbide", "design": {"channel": "GaN", "host": "Ta", "guest": "Sc", "share": 0.1, "nitrogen": 0.1}, "what": "one periodic stack of amorphous Ta₀.₉Sc₀.₁O₂.₀₆N₀.₂₃ and GaN(0001), with two interfaces", "formula": "Ga120Sc3Ta29H18N128O74", "method": "Quenched from the melt with the learned potential PET-MAD, and partly relaxed in r²SCAN with the channel's inner planes held. The barriers use this stack's line-up, HSE06 edges for the channel, and dielectric-dependent PBE0 edges for the vibrating glass. The channel is two mirrored halves, whose backs are capped with hydrogen and face each other across a gap.", "check_against_measurements": {"summary": "Barriers for holes were compared with 18 photoemission values from three groups, mostly of simple oxides on GaN. A change of insulator within one group's values was 0.63 eV off, against 1.03 eV for predicting no change, but among the metal oxides alone it was hardly better than predicting no change. Barriers for electrons failed the same check (1.6 eV off, no better than no change), and oxynitrides, the interface's own dipole and the other properties are unchecked.", "properties": {"barrier for holes": {"bar": "missed, with an error in a change of 0.63 eV, where 0.5 was allowed and predicting no change gives 1.03", "least_change_taken_as_resolved": "0.65 eV"}}, "failed": {"barrier for electrons": "an error in a change of 1.63 eV, against a bar of 0.50 and 1.60 for predicting no change"}}, "known_limit": "Against 12 measured cases on GaN and SiC, ten of this method's conduction edges were within about 0.8 eV, as often high as low. MgO's was about 3 eV too low, and that of an oxide of Al and Ti 1.5 eV too high. So a change in the barrier for electrons between insulators was no better than predicting none.", "caveats": ["By our own rule, a cell is partly crystallised if its cations' strongest Bragg peak is over half a perfect crystal's. Glassy ones have 0.15 to 0.4 of it, and some lie between.", "The hybrid's gaps of these glasses can miss those of real films by about 2 eV either way. Silica's is 9.9 eV against a measured 8.9 (Afanas'ev and Stesmans, 2000), and MgO's barriers on GaN are 2.3 eV for holes and 0.1 for electrons, against a measured 1.2 and 2.8 (Supardan and colleagues, 2019)."], "against_photoemission": "This very pair wasn't compared. In the check's Ta₂O₅ on GaN, the insulator's conduction edge over the channel's valence edge is 0.78 eV above one group's measured value, and the barrier for holes is 0.44 eV above one group's measured value. Nitrogen moves the valence edge, and this design may miss by another amount.", "quench_ps": 13.8, "partly_crystallised": false, "strongest_bragg_peak_of_the_cations": 0.215, "barriers_ev": {"electrons": 1.014, "holes": 0.781}, "r2scan_gap_at_one_k_point_ev": 2.313, "largest_force_left_ev_angstrom": 0.091, "structure_from_learned_potential": {"lattice_angstrom": [[9.567, 5.524, 0.0], [-9.567, 5.524, 0.0], [0.0, 0.0, 46.435]], "sites_fractional": [["Ga", 0.0005, 0.4986, 0.6001], ["Ga", 0.1665, 0.8314, 0.6048], ["Ga", 0.9988, 0.0021, 0.6038], ["Ga", 0.1717, 0.3398, 0.6064], ["Ga", 0.3374, 0.6716, 0.5997], ["Ga", 0.3333, 0.1668, 0.6061], ["Ga", 0.5018, 0.4955, 0.6039], ["Ga", 0.6696, 0.8362, 0.6029], ["Ga", 0.5018, 0.0025, 0.605], ["Ga", 0.6705, 0.3347, 0.6021], ["Ga", 0.838, 0.6659, 0.6049], ["Ga", 0.8317, 0.1654, 0.6026], ["N", 0.168, 0.6681, 0.5887], ["N", 0.3324, 0.9991, 0.5918], ["N", 0.1674, 0.1707, 0.5918], ["N", 0.3379, 0.5013, 0.5903], ["N", 0.5052, 0.8397, 0.5896], ["N", 0.5007, 0.3308, 0.59], ["N", 0.6688, 0.6653, 0.5914], ["N", 0.8342, 0.0012, 0.5889], ["N", 0.6665, 0.1659, 0.5892], ["N", 0.8345, 0.5023, 0.5888], ["N", 0.0013, 0.8355, 0.5912], ["N", 0.0027, 0.3306, 0.5906], ["Ga", 0.1667, 0.6677, 0.5473], ["Ga", 0.3333, 0.0001, 0.5491], ["Ga", 0.1671, 0.1676, 0.5492], ["Ga", 0.3337, 0.499, 0.5481], ["Ga", 0.5018, 0.8356, 0.5478], ["Ga", 0.4998, 0.3326, 0.5483], ["Ga", 0.6671, 0.6662, 0.5487], ["Ga", 0.8337, 0.0002, 0.5477], ["Ga", 0.6664, 0.1661, 0.5478], ["Ga", 0.8328, 0.5006, 0.5474], ["Ga", 0.0, 0.8335, 0.5487], ["Ga", 0.0008, 0.3321, 0.5482], ["N", 0.0, 0.5, 0.5345], ["N", 0.1667, 0.8333, 0.5345], ["N", 0.0, 0.0, 0.5345], ["N", 0.1667, 0.3333, 0.5345], ["N", 0.3333, 0.6667, 0.5345], ["N", 0.3333, 0.1667, 0.5345], ["N", 0.5, 0.5, 0.5345], ["N", 0.6667, 0.8333, 0.5345], ["N", 0.5, 0.0, 0.5345], ["N", 0.6667, 0.3333, 0.5345], ["N", 0.8333, 0.6667, 0.5345], ["N", 0.8333, 0.1667, 0.5345], ["Ga", 0.0, 0.5, 0.4924], ["Ga", 0.1667, 0.8333, 0.4924], ["Ga", 0.0, 0.0, 0.4924], ["Ga", 0.1667, 0.3333, 0.4924], ["Ga", 0.3333, 0.6667, 0.4924], ["Ga", 0.3333, 0.1667, 0.4924], ["Ga", 0.5, 0.5, 0.4924], ["Ga", 0.6667, 0.8333, 0.4924], ["Ga", 0.5, 0.0, 0.4924], ["Ga", 0.6667, 0.3333, 0.4924], ["Ga", 0.8333, 0.6667, 0.4924], ["Ga", 0.8333, 0.1667, 0.4924], ["N", 0.1667, 0.6667, 0.4786], ["N", 0.3333, 1.0, 0.4786], ["N", 0.1667, 0.1667, 0.4786], ["N", 0.3333, 0.5, 0.4786], ["N", 0.5, 0.8333, 0.4786], ["N", 0.5, 0.3333, 0.4786], ["N", 0.6667, 0.6667, 0.4786], ["N", 0.8333, 1.0, 0.4786], ["N", 0.6667, 0.1667, 0.4786], ["N", 0.8333, 0.5, 0.4786], ["N", 0.0, 0.8333, 0.4786], ["N", 1.0, 0.3333, 0.4786], ["Ga", 0.1667, 0.6667, 0.4364], ["Ga", 0.3333, 1.0, 0.4364], ["Ga", 0.1667, 0.1667, 0.4364], ["Ga", 0.3333, 0.5, 0.4364], ["Ga", 0.5, 0.8333, 0.4364], ["Ga", 0.5, 0.3333, 0.4364], ["Ga", 0.6667, 0.6667, 0.4364], ["Ga", 0.8333, 1.0, 0.4364], ["Ga", 0.6667, 0.1667, 0.4364], ["Ga", 0.8333, 0.5, 0.4364], ["Ga", 0.0, 0.8333, 0.4364], ["Ga", 1.0, 0.3333, 0.4364], ["N", 0.0, 0.5, 0.4227], ["N", 0.1667, 0.8333, 0.4227], ["N", 0.0, 0.0, 0.4227], ["N", 0.1667, 0.3333, 0.4227], ["N", 0.3333, 0.6667, 0.4227], ["N", 0.3333, 0.1667, 0.4227], ["N", 0.5, 0.5, 0.4227], ["N", 0.6667, 0.8333, 0.4227], ["N", 0.5, 0.0, 0.4227], ["N", 0.6667, 0.3333, 0.4227], ["N", 0.8333, 0.6667, 0.4227], ["N", 0.8333, 0.1667, 0.4227], ["Ga", 0.0, 0.5, 0.3805], ["Ga", 0.1667, 0.8333, 0.3805], ["Ga", 0.0, 0.0, 0.3805], ["Ga", 0.1667, 0.3333, 0.3805], ["Ga", 0.3333, 0.6667, 0.3805], ["Ga", 0.3333, 0.1667, 0.3805], ["Ga", 0.5, 0.5, 0.3805], ["Ga", 0.6667, 0.8333, 0.3805], ["Ga", 0.5, 0.0, 0.3805], ["Ga", 0.6667, 0.3333, 0.3805], ["Ga", 0.8333, 0.6667, 0.3805], ["Ga", 0.8333, 0.1667, 0.3805], ["N", 0.1667, 0.6667, 0.3667], ["N", 0.3333, 1.0, 0.3667], ["N", 0.1667, 0.1667, 0.3667], ["N", 0.3333, 0.5, 0.3667], ["N", 0.5, 0.8333, 0.3667], ["N", 0.5, 0.3333, 0.3667], ["N", 0.6667, 0.6667, 0.3667], ["N", 0.8333, 1.0, 0.3667], ["N", 0.6667, 0.1667, 0.3667], ["N", 0.8333, 0.5, 0.3667], ["N", 0.0, 0.8333, 0.3667], ["N", 1.0, 0.3333, 0.3667], ["H", 0.3333, 1.0, 0.3448], ["H", 0.1667, 0.1667, 0.3448], ["H", 0.3333, 0.5, 0.3448], ["H", 0.5, 0.8333, 0.3448], ["H", 0.6667, 0.6667, 0.3448], ["H", 0.6667, 0.1667, 0.3448], ["H", 0.8333, 0.5, 0.3448], ["H", 0.0, 0.8333, 0.3448], ["H", 1.0, 0.3333, 0.3448], ["Ga", 0.9962, 0.4988, 0.9996], ["Ga", 0.1646, 0.8305, 0.0002], ["Ga", 0.9954, 0.9953, 0.0029], ["Ga", 0.163, 0.3291, 0.9994], ["Ga", 0.3313, 0.6649, 0.0005], ["Ga", 0.3307, 0.1625, 0.0006], ["Ga", 0.495, 0.4954, 0.9989], ["Ga", 0.6636, 0.8289, 0.0014], ["Ga", 0.4989, 0.9962, 0.0004], ["Ga", 0.6632, 0.3302, 0.0015], ["Ga", 0.8316, 0.665, 0.002], ["Ga", 0.829, 0.1633, 0.0], ["N", 0.1628, 0.663, 0.014], ["N", 0.3326, 0.9977, 0.0139], ["N", 0.1647, 0.1646, 0.0146], ["N", 0.3291, 0.4962, 0.013], ["N", 0.4978, 0.8301, 0.0149], ["N", 0.4956, 0.3304, 0.0136], ["N", 0.6615, 0.6608, 0.0138], ["N", 0.8301, 0.9973, 0.0148], ["N", 0.6626, 0.164, 0.0142], ["N", 0.83, 0.4967, 0.0151], ["N", 0.9994, 0.8304, 0.0146], ["N", 0.9971, 0.331, 0.0127], ["Ga", 0.1661, 0.666, 0.0557], ["Ga", 0.3336, 0.9998, 0.0558], ["Ga", 0.167, 0.1671, 0.0561], ["Ga", 0.3328, 0.4995, 0.0554], ["Ga", 0.4997, 0.833, 0.0562], ["Ga", 0.4994, 0.3332, 0.0557], ["Ga", 0.6656, 0.6655, 0.0559], ["Ga", 0.8328, 0.9999, 0.0563], ["Ga", 0.6661, 0.1661, 0.056], ["Ga", 0.8334, 0.4994, 0.0563], ["Ga", 0.0006, 0.8328, 0.0564], ["Ga", 0.9998, 0.3332, 0.0552], ["N", 0.0, 0.5, 0.0697], ["N", 0.1667, 0.8333, 0.0697], ["N", 0.0, 0.0, 0.0697], ["N", 0.1667, 0.3333, 0.0697], ["N", 0.3333, 0.6667, 0.0697], ["N", 0.3333, 0.1667, 0.0697], ["N", 0.5, 0.5, 0.0697], ["N", 0.6667, 0.8333, 0.0697], ["N", 0.5, 0.0, 0.0697], ["N", 0.6667, 0.3333, 0.0697], ["N", 0.8333, 0.6667, 0.0697], ["N", 0.8333, 0.1667, 0.0697], ["Ga", 0.0, 0.5, 0.1119], ["Ga", 0.1667, 0.8333, 0.1119], ["Ga", 0.0, 0.0, 0.1119], ["Ga", 0.1667, 0.3333, 0.1119], ["Ga", 0.3333, 0.6667, 0.1119], ["Ga", 0.3333, 0.1667, 0.1119], ["Ga", 0.5, 0.5, 0.1119], ["Ga", 0.6667, 0.8333, 0.1119], ["Ga", 0.5, 0.0, 0.1119], ["Ga", 0.6667, 0.3333, 0.1119], ["Ga", 0.8333, 0.6667, 0.1119], ["Ga", 0.8333, 0.1667, 0.1119], ["N", 0.1667, 0.6667, 0.1256], ["N", 0.3333, 1.0, 0.1256], ["N", 0.1667, 0.1667, 0.1256], ["N", 0.3333, 0.5, 0.1256], ["N", 0.5, 0.8333, 0.1256], ["N", 0.5, 0.3333, 0.1256], ["N", 0.6667, 0.6667, 0.1256], ["N", 0.8333, 1.0, 0.1256], ["N", 0.6667, 0.1667, 0.1256], ["N", 0.8333, 0.5, 0.1256], ["N", 0.0, 0.8333, 0.1256], ["N", 1.0, 0.3333, 0.1256], ["Ga", 0.1667, 0.6667, 0.1678], ["Ga", 0.3333, 1.0, 0.1678], ["Ga", 0.1667, 0.1667, 0.1678], ["Ga", 0.3333, 0.5, 0.1678], ["Ga", 0.5, 0.8333, 0.1678], ["Ga", 0.5, 0.3333, 0.1678], ["Ga", 0.6667, 0.6667, 0.1678], ["Ga", 0.8333, 1.0, 0.1678], ["Ga", 0.6667, 0.1667, 0.1678], ["Ga", 0.8333, 0.5, 0.1678], ["Ga", 0.0, 0.8333, 0.1678], ["Ga", 1.0, 0.3333, 0.1678], ["N", 0.0, 0.5, 0.1816], ["N", 0.1667, 0.8333, 0.1816], ["N", 0.0, 0.0, 0.1816], ["N", 0.1667, 0.3333, 0.1816], ["N", 0.3333, 0.6667, 0.1816], ["N", 0.3333, 0.1667, 0.1816], ["N", 0.5, 0.5, 0.1816], ["N", 0.6667, 0.8333, 0.1816], ["N", 0.5, 0.0, 0.1816], ["N", 0.6667, 0.3333, 0.1816], ["N", 0.8333, 0.6667, 0.1816], ["N", 0.8333, 0.1667, 0.1816], ["Ga", 0.0, 0.5, 0.2237], ["Ga", 0.1667, 0.8333, 0.2237], ["Ga", 0.0, 0.0, 0.2237], ["Ga", 0.1667, 0.3333, 0.2237], ["Ga", 0.3333, 0.6667, 0.2237], ["Ga", 0.3333, 0.1667, 0.2237], ["Ga", 0.5, 0.5, 0.2237], ["Ga", 0.6667, 0.8333, 0.2237], ["Ga", 0.5, 0.0, 0.2237], ["Ga", 0.6667, 0.3333, 0.2237], ["Ga", 0.8333, 0.6667, 0.2237], ["Ga", 0.8333, 0.1667, 0.2237], ["N", 0.1667, 0.6667, 0.2375], ["N", 0.3333, 1.0, 0.2375], ["N", 0.1667, 0.1667, 0.2375], ["N", 0.3333, 0.5, 0.2375], ["N", 0.5, 0.8333, 0.2375], ["N", 0.5, 0.3333, 0.2375], ["N", 0.6667, 0.6667, 0.2375], ["N", 0.8333, 1.0, 0.2375], ["N", 0.6667, 0.1667, 0.2375], ["N", 0.8333, 0.5, 0.2375], ["N", 0.0, 0.8333, 0.2375], ["N", 1.0, 0.3333, 0.2375], ["H", 0.3333, 1.0, 0.2595], ["H", 0.1667, 0.1667, 0.2595], ["H", 0.3333, 0.5, 0.2595], ["H", 0.5, 0.8333, 0.2595], ["H", 0.6667, 0.6667, 0.2595], ["H", 0.6667, 0.1667, 0.2595], ["H", 0.8333, 0.5, 0.2595], ["H", 0.0, 0.8333, 0.2595], ["H", 1.0, 0.3333, 0.2595], ["O", 0.3611, 0.9859, 0.9119], ["Ta", 0.1121, 0.0567, 0.8643], ["O", 0.6727, 0.1354, 0.9062], ["O", 0.2568, 0.6566, 0.7849], ["Ta", 0.8111, 0.5013, 0.9432], ["O", 0.1111, 0.0892, 0.9043], ["O", 0.3075, 0.1522, 0.9606], ["Ta", 0.5055, 0.0693, 0.8857], ["O", 0.4883, 0.9171, 0.7741], ["O", 0.2042, 0.4024, 0.6457], ["O", 0.6947, 0.3729, 0.812], ["O", 0.6889, 0.8389, 0.6424], ["Ta", 0.8834, 0.1271, 0.8249], ["O", 0.3324, 0.686, 0.9616], ["Ta", 0.3281, 0.8258, 0.9394], ["N", 0.4119, 0.6312, 0.7436], ["O", 0.7004, 0.0769, 0.8122], ["Ta", 0.4173, 0.2871, 0.8542], ["O", 0.9739, 0.8654, 0.8542], ["O", 0.9941, 0.5006, 0.6391], ["O", 0.3386, 0.6655, 0.8498], ["O", 0.4492, 0.6005, 0.9011], ["Ta", 0.2154, 0.2468, 0.8013], ["Ta", 0.7213, 0.6489, 0.8468], ["O", 0.0423, 0.2629, 0.8066], ["N", 0.7467, 0.1402, 0.6969], ["O", 0.0544, 0.3414, 0.9038], ["Ta", 0.8304, 0.2449, 0.7308], ["O", 0.0284, 0.8937, 0.7718], ["O", 0.2238, 0.2589, 0.8514], ["O", 0.8693, 0.4508, 0.69], ["Ta", 0.4915, 0.7568, 0.8742], ["O", 0.0245, 0.2957, 0.7303], ["O", 0.6647, 0.8332, 0.962], ["O", 0.8127, 0.0022, 0.9131], ["N", 0.3436, 0.1993, 0.6455], ["Ta", 0.0113, 0.6348, 0.6644], ["O", 0.9613, 0.5096, 0.8081], ["O", 0.1894, 0.2146, 0.7616], ["O", 0.7377, 0.8402, 0.6928], ["O", 0.5196, 0.4894, 0.6448], ["Sc", 0.8708, 0.1747, 0.8924], ["O", 0.5049, 0.9385, 0.8611], ["O", 0.05, 0.5249, 0.8585], ["O", 0.4618, 0.6258, 0.6856], ["O", 0.4752, 0.864, 0.7163], ["O", 0.8749, 0.6504, 0.7498], ["Ta", 0.6693, 0.9363, 0.7833], ["Ta", 0.0673, 0.5118, 0.8979], ["O", 0.9656, 0.0088, 0.6428], ["Ta", 0.285, 0.5679, 0.6669], ["N", 0.6601, 0.7716, 0.8608], ["Ta", 0.0009, 0.8477, 0.8112], ["Ta", 0.5656, 0.7672, 0.7169], ["O", 0.5445, 0.484, 0.8463], ["O", 0.5065, 0.8541, 0.913], ["O", 0.152, 0.295, 0.9596], ["O", 0.941, 0.0921, 0.8606], ["Ta", 0.0511, 0.8332, 0.7349], ["O", 0.6691, 0.3496, 0.9617], ["Ta", 0.6448, 0.1799, 0.6663], ["Sc", 0.6796, 0.6675, 0.6636], ["N", 0.2014, 0.8098, 0.739], ["Ta", 0.3407, 0.7716, 0.7537], ["O", 0.8378, 0.6585, 0.9626], ["Ta", 0.4715, 0.5806, 0.7784], ["Ta", 0.7505, 0.5037, 0.78], ["O", 0.5576, 0.2392, 0.8646], ["Ta", 0.8432, 0.4243, 0.8387], ["O", 0.2907, 0.3101, 0.6994], ["O", 0.4716, 0.4775, 0.9592], ["O", 0.8432, 0.653, 0.6458], ["O", 0.687, 0.8391, 0.7494], ["O", 0.8031, 0.139, 0.6428], ["N", 0.8116, 0.6771, 0.8092], ["O", 0.2137, 0.6826, 0.9101], ["O", 0.5676, 0.745, 0.8001], ["O", 0.3487, 0.698, 0.6391], ["O", 0.1949, 0.8399, 0.961], ["Ta", 0.793, 0.5198, 0.7159], ["O", 0.1344, 0.7922, 0.644], ["O", 0.6971, 0.3276, 0.6409], ["O", 0.7912, 0.1336, 0.9617], ["O", 0.4992, 0.9725, 0.9605], ["O", 0.3827, 0.2487, 0.8134], ["O", 0.4024, 0.322, 0.8977], ["O", 0.8424, 0.9623, 0.8035], ["O", 0.8901, 0.4733, 0.9072], ["Ta", 0.8339, 0.0122, 0.6665], ["N", 0.7671, 0.3803, 0.7461], ["O", 0.8424, 0.2576, 0.8518], ["O", 0.9834, 0.1111, 0.693], ["O", 0.8136, 0.5514, 0.8613], ["O", 0.1194, 0.0183, 0.7203], ["O", 0.6442, 0.5256, 0.6977], ["O", 0.9679, 0.4999, 0.9605], ["O", 0.1289, 0.7936, 0.8179], ["O", 0.3203, 0.4479, 0.8], ["O", 0.1052, 0.056, 0.8183], ["Sc", 0.177, 0.6417, 0.8234], ["O", 0.1597, 0.6091, 0.6854], ["Ta", 0.4384, 0.3259, 0.6722], ["Ta", 0.1502, 0.1396, 0.944], ["Ta", 0.675, 0.9751, 0.9394], ["O", 0.0063, 0.9969, 0.9632], ["O", 0.5189, 0.0269, 0.6451], ["O", 0.2906, 0.0737, 0.8633], ["O", 0.7717, 0.1063, 0.758], ["Ta", 0.1279, 0.196, 0.7205], ["N", 0.5881, 0.5027, 0.7698], ["Ta", 0.4992, 0.4843, 0.9199], ["O", 0.9538, 0.7102, 0.7001], ["O", 0.5376, 0.2394, 0.6889], ["O", 0.6832, 0.533, 0.9152]]}, "structure_after_r2scan": {"lattice_angstrom": [[9.567, 5.524, 0.0], [-9.567, 5.524, 0.0], [0.0, 0.0, 46.435]], "sites_fractional": [["Ga", 0.9997, 0.4982, 0.6011], ["Ga", 0.1667, 0.831, 0.6045], ["Ga", 0.9991, 0.0015, 0.6037], ["Ga", 0.1717, 0.3399, 0.6065], ["Ga", 0.337, 0.6705, 0.5998], ["Ga", 0.3325, 0.1664, 0.6061], ["Ga", 0.5018, 0.4949, 0.6038], ["Ga", 0.6696, 0.8349, 0.6025], ["Ga", 0.5011, 0.0009, 0.6048], ["Ga", 0.6702, 0.3335, 0.6026], ["Ga", 0.8377, 0.6652, 0.6052], ["Ga", 0.8309, 0.1638, 0.6031], ["N", 0.1673, 0.6669, 0.5889], ["N", 0.3324, 0.999, 0.5917], ["N", 0.167, 0.1707, 0.5917], ["N", 0.3378, 0.501, 0.5902], ["N", 0.5048, 0.8384, 0.5895], ["N", 0.501, 0.3302, 0.59], ["N", 0.6691, 0.6644, 0.5911], ["N", 0.8345, 0.0008, 0.5889], ["N", 0.6665, 0.1652, 0.5894], ["N", 0.8341, 0.5011, 0.5891], ["N", 0.0012, 0.8346, 0.591], ["N", 0.0018, 0.3305, 0.591], ["Ga", 0.1664, 0.6674, 0.5475], ["Ga", 0.3333, 0.0002, 0.5491], ["Ga", 0.167, 0.1677, 0.5492], ["Ga", 0.3337, 0.499, 0.5482], ["Ga", 0.5016, 0.8355, 0.5478], ["Ga", 0.4999, 0.3325, 0.5484], ["Ga", 0.6673, 0.666, 0.5487], ["Ga", 0.8337, 0.0004, 0.5477], ["Ga", 0.6664, 0.1662, 0.548], ["Ga", 0.8328, 0.5005, 0.5477], ["Ga", 0.9999, 0.8334, 0.5487], ["Ga", 0.0006, 0.3322, 0.5485], ["N", 0.0, 0.5, 0.5345], ["N", 0.1667, 0.8333, 0.5345], ["N", 0.0, 0.0, 0.5345], ["N", 0.1667, 0.3333, 0.5345], ["N", 0.3333, 0.6667, 0.5345], ["N", 0.3333, 0.1667, 0.5345], ["N", 0.5, 0.5, 0.5345], ["N", 0.6667, 0.8333, 0.5345], ["N", 0.5, 0.0, 0.5345], ["N", 0.6667, 0.3333, 0.5345], ["N", 0.8333, 0.6667, 0.5345], ["N", 0.8333, 0.1667, 0.5345], ["Ga", 0.0, 0.5, 0.4924], ["Ga", 0.1667, 0.8333, 0.4924], ["Ga", 0.0, 0.0, 0.4924], ["Ga", 0.1667, 0.3333, 0.4924], ["Ga", 0.3333, 0.6667, 0.4924], ["Ga", 0.3333, 0.1667, 0.4924], ["Ga", 0.5, 0.5, 0.4924], ["Ga", 0.6667, 0.8333, 0.4924], ["Ga", 0.5, 0.0, 0.4924], ["Ga", 0.6667, 0.3333, 0.4924], ["Ga", 0.8333, 0.6667, 0.4924], ["Ga", 0.8333, 0.1667, 0.4924], ["N", 0.1667, 0.6667, 0.4786], ["N", 0.3333, 1.0, 0.4786], ["N", 0.1667, 0.1667, 0.4786], ["N", 0.3333, 0.5, 0.4786], ["N", 0.5, 0.8333, 0.4786], ["N", 0.5, 0.3333, 0.4786], ["N", 0.6667, 0.6667, 0.4786], ["N", 0.8333, 1.0, 0.4786], ["N", 0.6667, 0.1667, 0.4786], ["N", 0.8333, 0.5, 0.4786], ["N", 0.0, 0.8333, 0.4786], ["N", 1.0, 0.3333, 0.4786], ["Ga", 0.1667, 0.6667, 0.4364], ["Ga", 0.3333, 1.0, 0.4364], ["Ga", 0.1667, 0.1667, 0.4364], ["Ga", 0.3333, 0.5, 0.4364], ["Ga", 0.5, 0.8333, 0.4364], ["Ga", 0.5, 0.3333, 0.4364], ["Ga", 0.6667, 0.6667, 0.4364], ["Ga", 0.8333, 1.0, 0.4364], ["Ga", 0.6667, 0.1667, 0.4364], ["Ga", 0.8333, 0.5, 0.4364], ["Ga", 0.0, 0.8333, 0.4364], ["Ga", 1.0, 0.3333, 0.4364], ["N", 0.0, 0.5, 0.4227], ["N", 0.1667, 0.8333, 0.4227], ["N", 0.0, 0.0, 0.4227], ["N", 0.1667, 0.3333, 0.4227], ["N", 0.3333, 0.6667, 0.4227], ["N", 0.3333, 0.1667, 0.4227], ["N", 0.5, 0.5, 0.4227], ["N", 0.6667, 0.8333, 0.4227], ["N", 0.5, 0.0, 0.4227], ["N", 0.6667, 0.3333, 0.4227], ["N", 0.8333, 0.6667, 0.4227], ["N", 0.8333, 0.1667, 0.4227], ["Ga", 0.0, 0.5, 0.3805], ["Ga", 0.1667, 0.8333, 0.3805], ["Ga", 0.0, 0.0, 0.3805], ["Ga", 0.1667, 0.3333, 0.3805], ["Ga", 0.3333, 0.6667, 0.3805], ["Ga", 0.3333, 0.1667, 0.3805], ["Ga", 0.5, 0.5, 0.3805], ["Ga", 0.6667, 0.8333, 0.3805], ["Ga", 0.5, 0.0, 0.3805], ["Ga", 0.6667, 0.3333, 0.3805], ["Ga", 0.8333, 0.6667, 0.3805], ["Ga", 0.8333, 0.1667, 0.3805], ["N", 0.1667, 0.6667, 0.3667], ["N", 0.3333, 1.0, 0.3667], ["N", 0.1667, 0.1667, 0.3667], ["N", 0.3333, 0.5, 0.3667], ["N", 0.5, 0.8333, 0.3667], ["N", 0.5, 0.3333, 0.3667], ["N", 0.6667, 0.6667, 0.3667], ["N", 0.8333, 1.0, 0.3667], ["N", 0.6667, 0.1667, 0.3667], ["N", 0.8333, 0.5, 0.3667], ["N", 0.0, 0.8333, 0.3667], ["N", 1.0, 0.3333, 0.3667], ["H", 0.3333, 1.0, 0.3448], ["H", 0.1667, 0.1667, 0.3448], ["H", 0.3333, 0.5, 0.3448], ["H", 0.5, 0.8333, 0.3448], ["H", 0.6667, 0.6667, 0.3448], ["H", 0.6667, 0.1667, 0.3448], ["H", 0.8333, 0.5, 0.3448], ["H", 0.0, 0.8333, 0.3448], ["H", 1.0, 0.3333, 0.3448], ["Ga", 0.9976, 0.5012, 0.9995], ["Ga", 0.167, 0.8335, 0.0], ["Ga", 0.9978, 0.9982, 0.0025], ["Ga", 0.1645, 0.332, 0.9995], ["Ga", 0.3335, 0.6687, 0.0001], ["Ga", 0.3323, 0.1653, 0.0002], ["Ga", 0.4963, 0.4979, 0.9989], ["Ga", 0.6656, 0.8321, 0.0013], ["Ga", 0.5014, 0.9997, 0.0007], ["Ga", 0.6651, 0.3333, 0.0011], ["Ga", 0.8331, 0.6676, 0.0019], ["Ga", 0.8315, 0.1665, 0.0009], ["N", 0.1648, 0.6659, 0.0137], ["N", 0.3346, 0.0006, 0.0138], ["N", 0.1666, 0.1672, 0.0146], ["N", 0.3309, 0.4995, 0.0129], ["N", 0.5001, 0.8332, 0.0148], ["N", 0.4974, 0.333, 0.0135], ["N", 0.663, 0.6636, 0.0136], ["N", 0.8324, 0.9997, 0.0148], ["N", 0.6649, 0.1674, 0.0144], ["N", 0.8316, 0.4995, 0.015], ["N", 0.0014, 0.8331, 0.0144], ["N", 0.9995, 0.3345, 0.013], ["Ga", 0.1663, 0.6664, 0.0556], ["Ga", 0.3337, 0.0003, 0.0558], ["Ga", 0.1672, 0.1674, 0.0561], ["Ga", 0.333, 0.5, 0.0553], ["Ga", 0.4998, 0.8334, 0.0562], ["Ga", 0.4996, 0.3334, 0.0556], ["Ga", 0.6657, 0.6659, 0.0558], ["Ga", 0.8331, 0.0001, 0.0564], ["Ga", 0.6661, 0.1667, 0.0561], ["Ga", 0.8335, 0.4997, 0.0563], ["Ga", 0.0007, 0.8332, 0.0563], ["Ga", 0.0003, 0.3339, 0.0554], ["N", 0.0, 0.5, 0.0697], ["N", 0.1667, 0.8333, 0.0697], ["N", 0.0, 0.0, 0.0697], ["N", 0.1667, 0.3333, 0.0697], ["N", 0.3333, 0.6667, 0.0697], ["N", 0.3333, 0.1667, 0.0697], ["N", 0.5, 0.5, 0.0697], ["N", 0.6667, 0.8333, 0.0697], ["N", 0.5, 0.0, 0.0697], ["N", 0.6667, 0.3333, 0.0697], ["N", 0.8333, 0.6667, 0.0697], ["N", 0.8333, 0.1667, 0.0697], ["Ga", 0.0, 0.5, 0.1119], ["Ga", 0.1667, 0.8333, 0.1119], ["Ga", 0.0, 0.0, 0.1119], ["Ga", 0.1667, 0.3333, 0.1119], ["Ga", 0.3333, 0.6667, 0.1119], ["Ga", 0.3333, 0.1667, 0.1119], ["Ga", 0.5, 0.5, 0.1119], ["Ga", 0.6667, 0.8333, 0.1119], ["Ga", 0.5, 0.0, 0.1119], ["Ga", 0.6667, 0.3333, 0.1119], ["Ga", 0.8333, 0.6667, 0.1119], ["Ga", 0.8333, 0.1667, 0.1119], ["N", 0.1667, 0.6667, 0.1256], ["N", 0.3333, 1.0, 0.1256], ["N", 0.1667, 0.1667, 0.1256], ["N", 0.3333, 0.5, 0.1256], ["N", 0.5, 0.8333, 0.1256], ["N", 0.5, 0.3333, 0.1256], ["N", 0.6667, 0.6667, 0.1256], ["N", 0.8333, 1.0, 0.1256], ["N", 0.6667, 0.1667, 0.1256], ["N", 0.8333, 0.5, 0.1256], ["N", 0.0, 0.8333, 0.1256], ["N", 1.0, 0.3333, 0.1256], ["Ga", 0.1667, 0.6667, 0.1678], ["Ga", 0.3333, 1.0, 0.1678], ["Ga", 0.1667, 0.1667, 0.1678], ["Ga", 0.3333, 0.5, 0.1678], ["Ga", 0.5, 0.8333, 0.1678], ["Ga", 0.5, 0.3333, 0.1678], ["Ga", 0.6667, 0.6667, 0.1678], ["Ga", 0.8333, 1.0, 0.1678], ["Ga", 0.6667, 0.1667, 0.1678], ["Ga", 0.8333, 0.5, 0.1678], ["Ga", 0.0, 0.8333, 0.1678], ["Ga", 1.0, 0.3333, 0.1678], ["N", 0.0, 0.5, 0.1816], ["N", 0.1667, 0.8333, 0.1816], ["N", 0.0, 0.0, 0.1816], ["N", 0.1667, 0.3333, 0.1816], ["N", 0.3333, 0.6667, 0.1816], ["N", 0.3333, 0.1667, 0.1816], ["N", 0.5, 0.5, 0.1816], ["N", 0.6667, 0.8333, 0.1816], ["N", 0.5, 0.0, 0.1816], ["N", 0.6667, 0.3333, 0.1816], ["N", 0.8333, 0.6667, 0.1816], ["N", 0.8333, 0.1667, 0.1816], ["Ga", 0.0, 0.5, 0.2237], ["Ga", 0.1667, 0.8333, 0.2237], ["Ga", 0.0, 0.0, 0.2237], ["Ga", 0.1667, 0.3333, 0.2237], ["Ga", 0.3333, 0.6667, 0.2237], ["Ga", 0.3333, 0.1667, 0.2237], ["Ga", 0.5, 0.5, 0.2237], ["Ga", 0.6667, 0.8333, 0.2237], ["Ga", 0.5, 0.0, 0.2237], ["Ga", 0.6667, 0.3333, 0.2237], ["Ga", 0.8333, 0.6667, 0.2237], ["Ga", 0.8333, 0.1667, 0.2237], ["N", 0.1667, 0.6667, 0.2375], ["N", 0.3333, 1.0, 0.2375], ["N", 0.1667, 0.1667, 0.2375], ["N", 0.3333, 0.5, 0.2375], ["N", 0.5, 0.8333, 0.2375], ["N", 0.5, 0.3333, 0.2375], ["N", 0.6667, 0.6667, 0.2375], ["N", 0.8333, 1.0, 0.2375], ["N", 0.6667, 0.1667, 0.2375], ["N", 0.8333, 0.5, 0.2375], ["N", 0.0, 0.8333, 0.2375], ["N", 1.0, 0.3333, 0.2375], ["H", 0.3333, 1.0, 0.2595], ["H", 0.1667, 0.1667, 0.2595], ["H", 0.3333, 0.5, 0.2595], ["H", 0.5, 0.8333, 0.2595], ["H", 0.6667, 0.6667, 0.2595], ["H", 0.6667, 0.1667, 0.2595], ["H", 0.8333, 0.5, 0.2595], ["H", 0.0, 0.8333, 0.2595], ["H", 1.0, 0.3333, 0.2595], ["O", 0.3689, 0.9991, 0.9116], ["Ta", 0.102, 0.0623, 0.864], ["O", 0.6899, 0.157, 0.9081], ["O", 0.2858, 0.6724, 0.7847], ["Ta", 0.8145, 0.5086, 0.943], ["O", 0.1063, 0.0977, 0.9038], ["O", 0.3102, 0.1592, 0.9603], ["Ta", 0.5216, 0.0757, 0.8874], ["O", 0.4838, 0.9426, 0.7713], ["O", 0.2037, 0.4055, 0.6454], ["O", 0.7059, 0.3932, 0.8117], ["O", 0.689, 0.8358, 0.6417], ["Ta", 0.8774, 0.1388, 0.8242], ["O", 0.3402, 0.6981, 0.9614], ["Ta", 0.3361, 0.8387, 0.9395], ["N", 0.416, 0.6465, 0.7419], ["O", 0.6998, 0.1024, 0.8102], ["Ta", 0.4101, 0.2876, 0.8551], ["O", 0.9708, 0.8677, 0.8537], ["O", 0.9928, 0.5044, 0.6401], ["O", 0.3498, 0.6776, 0.8497], ["O", 0.4617, 0.6212, 0.9028], ["Ta", 0.2133, 0.2554, 0.8019], ["Ta", 0.7233, 0.651, 0.8465], ["O", 0.0391, 0.2702, 0.8066], ["N", 0.7423, 0.1471, 0.6969], ["O", 0.0634, 0.3579, 0.9034], ["Ta", 0.834, 0.2681, 0.7285], ["O", 0.0243, 0.8998, 0.772], ["O", 0.2178, 0.2653, 0.8511], ["O", 0.8777, 0.4513, 0.6939], ["Ta", 0.5016, 0.7697, 0.874], ["O", 0.0259, 0.3077, 0.7279], ["O", 0.6704, 0.8428, 0.962], ["O", 0.8203, 0.0142, 0.9131], ["N", 0.3398, 0.2011, 0.6452], ["Ta", 0.0169, 0.6431, 0.665], ["O", 0.9826, 0.5152, 0.8076], ["O", 0.1868, 0.2244, 0.7616], ["O", 0.7375, 0.8379, 0.6922], ["O", 0.5184, 0.4881, 0.6442], ["Sc", 0.8809, 0.189, 0.8926], ["O", 0.5293, 0.9553, 0.8605], ["O", 0.0613, 0.5437, 0.8587], ["O", 0.4644, 0.6328, 0.6843], ["O", 0.4639, 0.8716, 0.7141], ["O", 0.8569, 0.6612, 0.7488], ["Ta", 0.6673, 0.9625, 0.7812], ["Ta", 0.0787, 0.5297, 0.898], ["O", 0.9688, 0.005, 0.6427], ["Ta", 0.2845, 0.5698, 0.6671], ["N", 0.6646, 0.7752, 0.8601], ["Ta", 0.0062, 0.8531, 0.8115], ["Ta", 0.5624, 0.7805, 0.7158], ["O", 0.5477, 0.4853, 0.8473], ["O", 0.5187, 0.8788, 0.9122], ["O", 0.1529, 0.3004, 0.9596], ["O", 0.9324, 0.0964, 0.8597], ["Ta", 0.0424, 0.8388, 0.7353], ["O", 0.674, 0.3547, 0.9614], ["Ta", 0.6352, 0.1743, 0.6663], ["Sc", 0.6761, 0.6655, 0.6637], ["N", 0.1863, 0.804, 0.7405], ["Ta", 0.3438, 0.7895, 0.7517], ["O", 0.84, 0.6644, 0.9625], ["Ta", 0.4527, 0.5985, 0.7801], ["Ta", 0.7326, 0.5163, 0.7798], ["O", 0.5463, 0.2347, 0.8662], ["Ta", 0.8587, 0.4414, 0.8375], ["O", 0.2865, 0.3139, 0.6992], ["O", 0.4738, 0.4828, 0.9593], ["O", 0.8434, 0.6541, 0.6458], ["O", 0.6887, 0.8738, 0.7463], ["O", 0.8007, 0.1333, 0.6429], ["N", 0.8139, 0.686, 0.8084], ["O", 0.2299, 0.7005, 0.9093], ["O", 0.5666, 0.7705, 0.7979], ["O", 0.3462, 0.698, 0.639], ["O", 0.1999, 0.8483, 0.9608], ["Ta", 0.7905, 0.5259, 0.7159], ["O", 0.1366, 0.7967, 0.6438], ["O", 0.6942, 0.3258, 0.6415], ["O", 0.802, 0.1446, 0.9624], ["O", 0.5074, 0.9844, 0.9606], ["O", 0.3797, 0.256, 0.8138], ["O", 0.3959, 0.333, 0.8977], ["O", 0.8337, 0.979, 0.8015], ["O", 0.9034, 0.4973, 0.9071], ["Ta", 0.8365, 0.0085, 0.666], ["N", 0.7562, 0.3932, 0.7465], ["O", 0.8456, 0.2726, 0.8522], ["O", 0.9768, 0.1102, 0.6935], ["O", 0.8255, 0.5636, 0.8608], ["O", 0.1172, 0.0236, 0.7207], ["O", 0.6367, 0.5168, 0.6963], ["O", 0.9709, 0.5058, 0.9605], ["O", 0.1354, 0.7989, 0.8165], ["O", 0.3087, 0.4551, 0.8024], ["O", 0.0989, 0.0604, 0.8178], ["Sc", 0.188, 0.6492, 0.8224], ["O", 0.1644, 0.6194, 0.6855], ["Ta", 0.4341, 0.3255, 0.6723], ["Ta", 0.1531, 0.1473, 0.9436], ["Ta", 0.6856, 0.9885, 0.94], ["O", 0.011, 0.0033, 0.9628], ["O", 0.5136, 0.0202, 0.6447], ["O", 0.278, 0.0778, 0.8622], ["O", 0.776, 0.135, 0.7568], ["Ta", 0.1249, 0.2024, 0.7209], ["N", 0.5686, 0.5168, 0.7726], ["Ta", 0.5015, 0.494, 0.92], ["O", 0.9539, 0.7143, 0.6996], ["O", 0.5251, 0.2302, 0.6885], ["O", 0.6833, 0.5365, 0.9148]]}, "definitions": "The barrier for holes is the channel's valence edge less the insulator's, and that for electrons is the insulator's conduction edge less the channel's. By our own rule, the glass's valence edge passes over one filled level for every 20 anions, which in oxides usually puts it 0.2 to 0.7 eV under the highest, and with nitrogen can put it further. Its conduction edge passes over up to as many empty levels that are spread over fewer than ten atoms.", "run_times": ["r²SCAN and HSE06 on the channel's crystal (4 atoms): 11 s on 16 vCPUs (Intel Xeon).", "melt, quench and vibrations of the glass with PET-MAD, 6 runs (99 atoms): 1,465 to 2,096 s each on 4 vCPUs (AMD EPYC, Intel Xeon).", "r²SCAN relaxation of the glass in the DFT code, 6 runs (99 atoms): 204 to 441 s each on 16 vCPUs (AMD EPYC, Intel Xeon).", "levels of the glass in the DFT code, once with HSE06 and twice with dielectric-dependent PBE0, 6 runs (99 atoms): 204 to 468 s each on 16 vCPUs (AMD EPYC, Intel Xeon).", "melt and quench of the insulator on the channel with PET-MAD, 10 runs (282 atoms): 781 to 1,865 s each on 16 vCPUs (AMD EPYC, Intel Xeon).", "r²SCAN relaxation of the stack in the DFT code, 10 runs (372 atoms): 482 to 1,042 s each on 16 vCPUs (AMD EPYC, Intel Xeon)."]}